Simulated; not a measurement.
{"formula": "AgInS2", "space_group": "I-42d", "property": "relaxed structure and ground state", "method": {"name": "rev-vdW-DF2", "program": "VASP 6.6.1", "in_general": "The crystal is relaxed with density functional theory in VASP, a plane-wave PAW code, using rev-vdW-DF2, a nonlocal van der Waals functional, with spin. DFT starts from a learned potential's guess (PET-MAD or PET-OMat) where that lies near the starting structure, and from the starting structure too where the guess goes far. A few collinear magnetic orders are tried wherever a moment survives, and the relaxation keeps the starting symmetry unless such an order lowers it. All this is at 0 K, for perfectly ordered crystals, without zero-point energy, spin–orbit coupling or a Hubbard U. VASP gives the energies, forces and stresses, and our own optimiser moves the atoms and the cell, with the stress corrected for the finite cutoff."}, "values": {"volume_Å3_per_atom": 24.67, "density_g_per_cm3": 4.83, "formation_energy_eV_per_atom": -0.437, "band_gap_eV": 0.25, "least_direct_gap_eV": 0.25, "magnetic_order": "none"}, "structure": {"cell": {"a": 5.892, "c": 11.37}, "sites": [["Ag", "4a", 0, 0, 0], ["In", "4b", 0, 0, 0.5], ["S", "8d", 0.2576, 0.25, 0.125]], "relaxed_in": "rev-vdW-DF2", "starting_structure": "a measured one from the Crystallography Open Database", "before_relaxation": {"space_group": "I-42d", "cell": {"a": 5.876, "c": 11.198}, "sites": [["Ag", "4a", 0, 0, 0], ["In", "4b", 0, 0, 0.5], ["S", "8d", 0.2639, 0.25, 0.125]]}}, "measured": ["Measured at an unlisted temperature: a = 5.876 Å and c = 11.198 Å (Vaipolin et al., Crystal Research and Technology, 1988; COD 1509402). The relaxed volume is 2.1% larger. In the measured cell, the relaxed fractional coordinates put every atom within 0.04 Å of its measured place."], "notes_on_the_results": {"notes": ["Relaxed AgInS₂: space group I-42d, 8 atoms in the primitive cell, 24.67 Å³ per atom, 4.83 g/cm³", "Neighbours: Ag has 4 S at 2.55 Å [AgS₄ tetrahedron]. In has 4 S at 2.50 Å [InS₄ tetrahedron]. S has 2 In at 2.50 Å and 2 Ag at 2.55 Å.", "Formation energy: −0.437 eV per atom, from fcc Ag (space group Fm-3m), tetragonal In (space group I4/mmm) and orthorhombic S₈ (space group Fddd).", "Magnetism: no moments survive from a start with parallel spins.", "Band gap (rev-vdW-DF2): 0.25 eV, direct, at Γ."]}, "run_times": {"this_calculation": ["VASP, rev-vdW-DF2 single point, 3 runs (8 atoms): from 51 s (5×5×5 k-mesh) to 69 s (128 k-points) on 16 vCPUs (AMD EPYC), summing to 3.1 min.", "The learned potential PET-OMat, finite-difference Hessian to precondition DFT's relaxation (8 atoms): 9 s on 4 vCPUs (AMD EPYC).", "VASP, rev-vdW-DF2 relaxation (8 atoms, 75 k-points, 3 steps): 1.9 min on 16 vCPUs (AMD EPYC).", "VASP, rev-vdW-DF2 single point with band energies (8 atoms, 5×5×5 k-mesh, bands at 76 k-points): 1.9 min on 16 vCPUs (Intel Xeon).", "Together these used 1.8 vCPU-hours."]}}